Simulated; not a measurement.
{"formula": "SrAuAs", "space_group": "P-6m2", "property": "band gap", "method": {"name": "HSE06, without phonons or spin–orbit coupling, but for the values that name the coupling", "program": "dft", "known_error": "In our tests HSE06 closed several narrow gaps, of up to 0.3 eV, and an optical one of 0.75 eV. A zero can also be false where the real crystal has a lower symmetry."}, "caution": "The crystal's structure or ground state is in some doubt; see the notes after the results.", "values": {"band_gap_eV": 0.0, "band_gap_with_spin_orbit_eV": 0.0}, "structure": {"cell": {"a": 4.464, "c": 12.712}, "sites": [["Sr", "1a", 0, 0, 0], ["Sr", "2g", 0, 0, 0.3343], ["Au", "1d", "1/3", "2/3", 0.5], ["Au", "2i", "2/3", "1/3", 0.1642], ["As", "1f", "2/3", "1/3", 0.5], ["As", "2h", "1/3", "2/3", 0.1715]], "relaxed_in": "r²SCAN+rVV10", "starting_structure": "a calculated one from the Alexandria database"}, "ground_state": {"method": "r²SCAN+rVV10", "program": "dft", "energy_above_hull_meV_per_atom": 9, "band_gap_eV": 0.0, "band_gap_with_spin_orbit_eV": 0.0, "magnetic_order": "none"}, "notes_on_the_results": {"notes": ["The valence and conduction bands overlap, by at least 0.05 eV.", "When HSE06 is made self-consistent with spin–orbit coupling, any gap is still under 0.05 eV.", "The remaining notes are on the crystal's structure and ground state.", "The crystal lies 9 meV per atom above another structure of this formula, one from the Materials Project in space group P6_3/mmc."]}, "run_times": {"this_property": ["HSE06 single point with band energies (9 atoms, 108 k-points, bands at 5 k-points): 58 s on 16 vCPUs (Intel Xeon).", "HSE06+SOC single point with band energies (9 atoms, 108 k-points, bands at 2 k-points): 2.8 min on 32 vCPUs (AMD EPYC).", "Together these used 1.8 vCPU-hours."]}}